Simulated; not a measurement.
{"formula": "Mg2IrGe2", "space_group": "P4/mbm", "property": "Bader charges", "method": {"name": "r²SCAN, with Bader's analysis of the density", "program": "our DFT code", "known_error": "In our tests on over 100 crystals, our DFT code's and VASP's mean charges of an element differed by 0.01 e in the median, and by about 0.3 e at most, in perchlorates, where our DFT code's match a calculation with all the electrons."}, "notes": ["A Bader charge is not an oxidation state: in a salt it's usually smaller, and in an alloy it also counts how the atoms share the space.", "Our own script averages the atoms' charges, and gives any maximum of the density on a bond between two like atoms of a non-metal or metalloid to those atoms.", "Electrons between the atoms, as in an electride, count as an atom's unless the density has a maximum there.", "The values leave out spin–orbit coupling."], "structure": {"cell": {"a": 6.393, "c": 4.172}, "sites": [["Mg", "4g", 0.1775, 0.6775, 0], ["Ir", "2b", 0, 0, 0.5], ["Ge", "4h", 0.3644, 0.8644, 0.5]], "relaxed_in": "r²SCAN", "starting_structure": "a calculated one from the Open Quantum Materials Database"}, "values": {"mean_charges_e": {"Mg": 1.63, "Ir": -1.42, "Ge": -0.92}, "mean_basin_volumes_Å3": {"Mg": 6.0, "Ir": 27.5, "Ge": 22.9}}, "ground_state": {"method": "r²SCAN", "program": "our DFT code", "energy_above_hull_meV_per_atom": 26, "magnetic_order": "none"}, "run_times": {"this_property": ["Our DFT code, r²SCAN single point with Bader charges (10 atoms, 504 k-points): 21 s on 4 vCPUs (AMD EPYC)."]}}